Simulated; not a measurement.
{"formula": "Ca2FeAsO6", "space_group": "P4mm", "property": "altermagnetism and spin splitting", "method": {"name": "r²SCAN+U (U = 2.5 eV on Fe)", "program": "dft", "known_error": "Its classing of a given order agreed with a second analysis for all 137 antiferromagnets in our tests, so it is as sure as the calculated order and structure."}, "notes": ["The remaining notes are on the crystal's structure and ground state.", "In our tests on oxides, the gap in r²SCAN with a U missed measured ones by 0.5 eV on average, and was about as often too wide as too narrow.", "r²SCAN+U can choose the wrong magnetic order, or give one to a crystal that really has none."], "structure": {"cell": {"a": 5.131, "c": 4.551}, "sites": [["Ca", "2c", 0.5, 0, 0], ["Fe", "1a", 0, 0, 0.4586], ["As", "1b", 0.5, 0.5, 0.4426], ["O", "1a", 0, 0, 0.862], ["O", "1b", 0.5, 0.5, 0.8179], ["O", "4d", 0.2627, 0.2627, 0.3371]], "relaxed_in": "r²SCAN+U (U = 2.5 eV on Fe)", "starting_structure": "a calculated one from the Alexandria database"}, "values": {"is_altermagnet": false, "largest_spin_moment_within_a_sphere_μB": 3.77}, "ground_state": {"method": "r²SCAN+U", "program": "dft", "energy_above_hull_meV_per_atom": 126, "magnetic_order": "antiferromagnetic"}, "notes_on_the_results": {"notes": ["In the calculated order, spins are opposed in all of the Fe–Fe pairs at 4.55 Å and in all at 5.13 Å. The real crystal's pattern can be another.", "It isn't an altermagnet, since a translation takes one spin's atoms to the other's, which makes the two spins' bands the same at every k-point. None of the orders that were searched is one."]}}